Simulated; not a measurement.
{"formula": "LaPd3Si2", "space_group": "C2/m", "property": "orbital make-up of the electronic states", "method": {"name": "r²SCAN, with Löwdin's projections of the states", "program": "our DFT code", "known_error": "In our tests on 61 crystals, our DFT code and VASP agreed within 0.05 eV on a centre and 1 point on a share nine times in ten, but another choice of orbitals often changes a share by 10 to 60% of itself, and typically moves a centre by 0.1 eV, or by 0.3 for an early metal's d and 0.7 for a metal's p."}, "notes": ["Our DFT code projects the states on free atoms' orbitals, made orthogonal by Löwdin's method, and our own script averages over energy, so counts and shares are approximate.", "A shell's centre is the mean energy of the middle 80% of its filled states, over all its element's atoms, and its marks are the means around their 10% and 90% points. Its count includes its share of the bonds, so a formally empty shell has one too.", "Energies are from the Fermi level, and states are counted down to −12 eV, or −17 for La 5d and Si 3p. A shell may have gaps between its marks, so its centre is a mean and needn't be a level. Weight in a distant band can pull a mark far out, and the centre too.", "Densities of states are of both spins, and are converged to about 5%, except beside narrow peaks and in dips. Those at the Fermi level are averaged over about 0.1 eV, so beside a steep edge they take in its tail.", "The rest of the states lies in shells that aren't named, such as most elements' outer s, or in no orbital, as between the atoms. Most metals' empty p shells aren't projected on, so their neighbours' counts and shares take in part of that weight.", "The d shell of La is wide enough to take in part of the neighbours' states, so its weight in the filled states and at the Fermi level can be too high.", "The f shell of La is empty in the free atom, so its count is mixed in from other states, and its weight in the filled states and at the Fermi level depends much on the projection."], "values": {"filled_shells": {"La 5d": {"electrons_per_atom": 2.2, "centre_eV": -2.73, "lower_mark_eV": -7.2, "upper_mark_eV": -0.4}, "La 4f": {"electrons_per_atom": 0.2, "centre_eV": -2.17, "lower_mark_eV": -5.3, "upper_mark_eV": -0.3}, "Pd 4d": {"electrons_per_atom": 9.2, "centre_eV": -3.64, "lower_mark_eV": -5.4, "upper_mark_eV": -2.0}, "Si 3p": {"electrons_per_atom": 2.8, "centre_eV": -3.4, "lower_mark_eV": -6.2, "upper_mark_eV": -0.6}}, "states_at_the_fermi_level_per_eV_per_atom": 0.44, "mean_states_per_eV_per_atom_in_ranges_from_the_fermi_level": {"−1.5 to 0 eV": 0.49, "−0.3 to 0 eV": 0.51, "0 to 0.3 eV": 0.44, "0 to 1.5 eV": 0.39}, "shares_at_the_fermi_level_percent": {"Si 3p": 35, "Pd 4d": 30, "La 5d": 21, "La 4f": 3, "the rest": 11}, "states_at_the_fermi_level_per_eV_per_atom_of_its_element": {"La 5d": 0.56, "La 4f": 0.072, "Pd 4d": 0.26, "Si 3p": 0.46}}, "structure": {"cell": {"a": 16.473, "b": 4.073, "c": 10.012, "beta": 108.69}, "sites": [["La", "2a", 0, 0, 0], ["La", "4i", 0.153, 0, 0.6949], ["Pd", "2d", 0, 0.5, 0.5], ["Pd", "4i", 0.0457, 0, 0.3355], ["Pd", "4i", 0.2213, 0, 0.3937], ["Pd", "4i", 0.322, 0, 0.038], ["Pd", "4i", 0.3696, 0, 0.7975], ["Si", "4i", 0.201, 0, 0.1301], ["Si", "4i", 0.3635, 0, 0.5557], ["Si", "4i", 0.4702, 0, 0.23]], "relaxed_in": "r²SCAN", "starting_structure": "a calculated one from the Alexandria database"}, "ground_state": {"method": "r²SCAN", "program": "our DFT code", "energy_above_hull_meV_per_atom": 7, "magnetic_order": "none"}, "notes_on_the_results": {"notes": ["Within 1.5 eV of the Fermi level the density of states, per eV and atom and averaged over about 0.1 eV, is highest (0.55) at −0.85 eV. Within 1.5 eV of the Fermi level it is lowest (0.28) at +1.20 eV."]}, "run_times": {"this_property": ["Our DFT code, r²SCAN single point with density of states (18 atoms, 324 k-points, 2,023-point k-mesh for the density of states): 2.2 min on 16 vCPUs (AMD EPYC)."]}}